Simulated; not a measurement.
{"formula": "Sc2Sn", "space_group": "Cmcm", "property": "relaxed structure and formation energy", "method": {"name": "r²SCAN", "program": "dft", "known_error": "On alloys and other crystals with few anions or none in our tests, it missed measured formation enthalpies by 0.05 eV per atom and volumes by 1.5% on average. Its competing phases and elements may have used any of our builds. Put on one zero, their energies agreed within 0.13 meV per atom in nine of ten, but about one magnetic run in fifty ended in another state."}, "notes": ["A learned potential took the relaxation's first steps, and DFT finished it. No distortion of lower symmetry was looked for, except any that an order of spins or orbitals brings, so the crystal may be unstable against one.", "The values with spin–orbit coupling rest on a further run, with no atom moved and the spins started along c. All the others leave it out.", "The hull is built from a list of measured and predicted phases of these elements, in the same method. Most of those were relaxed by a learned potential and then loosely by DFT, which in a few left the potential's cell as it was.", "In our tests the cohesive energies of 22 transition metals missed by 0.4 eV per atom on average, and a compound carries its elements' errors in proportion.", "The states at the Fermi level are averaged over about 0.1 eV.", "A label such as Sc1 counts that element's sites, in the structure's order.", "The formation energy is relative to hcp Sc (ferromagnetic in r²SCAN, unlike the real metal; the moments lower that metal by about 40 meV per Sc atom) and grey Sn.", "r²SCAN puts grey tin, the reference for Sn, about 0.1 eV per atom too far below white tin, the metal (against the real difference in Mehl et al., arXiv:2010.07168). So a metal's formation energy can be about 0.1 eV too high for each Sn atom, as our fit to measured intermetallics also finds, with a wide scatter. That changes its energy above the hull only where elemental Sn is a competing phase."], "caution": "Some of these results are doubtful; see the notes after them.", "values": {"formation_energy_eV_per_atom": -0.577, "energy_above_hull_meV_per_atom": 95, "cohesive_energy_eV_per_atom": 4.35, "band_gap_eV": 0.0, "states_at_fermi_level_per_eV_per_atom": 0.69, "unenhanced_sommerfeld_coefficient_mJ_per_K2_per_mol_of_atoms": 1.62, "density_g_per_cm3": 5.06, "volume_Å3_per_atom": 22.83, "magnetic_order": "ferromagnetic", "kind_of_order_is_decided_in_this_method": false, "net_moment_μB_per_formula_unit": 0.24, "formation_energy_with_spin_orbit_eV_per_atom": -0.578, "band_gap_with_spin_orbit_eV": 0.0, "states_at_fermi_level_with_spin_orbit_per_eV_per_atom": 0.68, "dimensions_of_bonding": 3, "is_polar": false, "nearest_neighbours_Å": {"Sc–Sn": 3.03}, "neighbours": {"Sc1": "6 Sn (4 at 3.07 and 2 at 3.33 Å) and 6 Sc (2 at 3.20, 2 at 3.29 and 2 at 3.41 Å) [cuboctahedron]", "Sc2": "4 Sn (2 at 3.03 and 2 at 3.16 Å) and 8 Sc (4 at 3.05, 2 at 3.29 and 2 at 3.41 Å) [cuboctahedron]", "Sn": "10 Sc at 3.03 to 3.33 Å"}, "shortest_distances_of_other_pairs_Å": {"Sn–Sn": 3.72}, "lowest_mixture_of_other_formulas": [{"formula": "Sc5Sn3", "space_group": "P6_3/mcm", "share_of_atoms": 0.667, "formation_energy_eV_per_atom": -0.753, "structure_is_from": "the Materials Project"}, {"formula": "Sc3Sn", "space_group": "P6_3/mmc", "share_of_atoms": 0.333, "formation_energy_eV_per_atom": -0.509, "structure_is_from": "the Materials Project"}], "energy_above_that_mixture_meV_per_atom": 95}, "structure": {"cell": {"a": 4.119, "b": 14.816, "c": 4.489}, "sites": [["Sc", "4c", 0, 0.0769, 0.25], ["Sc", "4c", 0, 0.75, 0.25], ["Sn", "4c", 0, 0.3999, 0.25]], "relaxed_in": "r²SCAN", "before_relaxation": {"source": "a calculated one from the Open Quantum Materials Database", "space_group": "Cmcm", "cell": {"a": 4.121, "b": 14.82, "c": 4.418}, "sites": [["Sc", "4c", 0, 0.0777, 0.25], ["Sc", "4c", 0, 0.7496, 0.25], ["Sn", "4c", 0, 0.4014, 0.25]]}}, "notes_on_the_results": {"notes": ["Another structure of this formula, one from Alexandria in space group Pnma, lies 52 meV per atom below the crystal. That structure has a formation energy of −0.629 eV per atom and 23.0 Å³ per atom, and is listed with 12 atoms in its primitive cell. On its own mesh of k-points, that structure's gap is zero in r²SCAN.", "The magnetic order is undecided, since the lowest states are too close to rank with confidence. DFT often gives a metal weak moments that the real one lacks, so this one's may not be real."]}, "run_times": {"relaxation_and_ground_state": ["The learned potential PET-MAD, first guess at the structure, which DFT may not use (6 atoms): 16 s on 4 vCPUs (AMD EPYC).", "r²SCAN single point, 9 runs (6 atoms): from 9 s (336 k-points, light settings) to 45 s (336 k-points, spin-polarised, light settings) on 4 vCPUs (Intel Xeon), summing to 3.3 min.", "r²SCAN single point, 2 runs (12 atoms, 168 k-points, spin-polarised, light settings): 7 to 13 s each on 16 vCPUs (Intel Xeon).", "r²SCAN relaxation, 2 runs (6 atoms): 9 s (280 k-points, spin-polarised, 6 steps) and 11 s (672 k-points, 3 steps) on 16 vCPUs.", "r²SCAN single point with band energies (6 atoms, 672 k-points, bands at 304 k-points, spin-polarised): 9 s on 16 vCPUs (AMD EPYC).", "r²SCAN single point with density of states (6 atoms, 189 k-points, 1,512-point k-mesh for the density of states, spin-polarised): 12 s on 16 vCPUs (Intel Xeon).", "r²SCAN+SOC single point with density of states (6 atoms, 189 k-points, 1,512-point k-mesh for the density of states): 49 s on 16 vCPUs (Intel Xeon).", "Together these used 43 vCPU-minutes."]}}